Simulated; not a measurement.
{"formula": "YGa5Al", "space_group": "P4/mmm", "property": "Bader charges", "method": {"name": "r²SCAN, with Bader's analysis of the density", "program": "our DFT code", "known_error": "In our tests on over 100 crystals, our DFT code's and VASP's mean charges of an element differed by 0.01 e in the median, and by about 0.3 e at most, in perchlorates, where our DFT code's match a calculation with all the electrons."}, "notes": ["Sites are numbered by element in the order of the structure's list, and are given only where an element's atoms differ by 0.05 e or more.", "A Bader charge is not an oxidation state: in a salt it's usually smaller, and in an alloy it also counts how the atoms share the space.", "Our own script averages the atoms' charges, and gives any maximum of the density on a bond between two like atoms of a non-metal or metalloid to those atoms.", "Electrons between the atoms, as in an electride, count as an atom's unless the density has a maximum there."], "structure": {"cell": {"a": 4.092, "c": 8.018}, "sites": [["Y", "1a", 0, 0, 0], ["Ga", "1c", 0.5, 0.5, 0], ["Ga", "4i", 0, 0.5, 0.2855], ["Al", "1d", 0.5, 0.5, 0.5]], "relaxed_in": "r²SCAN", "starting_structure": "a calculated one from the Alexandria database"}, "values": {"mean_charges_e": {"Y": 1.45, "Ga": -0.49, "Al": 1.0}, "charges_of_unlike_sites_e": {"Ga1": -0.54, "Ga2": -0.48}, "mean_basin_volumes_Å3": {"Y": 15.3, "Ga": 21.3, "Al": 12.5}}, "ground_state": {"method": "r²SCAN", "program": "our DFT code", "energy_above_hull_meV_per_atom": 120, "magnetic_order": "none"}, "run_times": {"this_property": ["Our DFT code, r²SCAN single point with Bader charges (7 atoms, 648 k-points): 22 s on 4 vCPUs (Intel Xeon)."]}}